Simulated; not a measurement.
{"formula": "Cs2Na(NH2)3", "space_group": "P4_2/m", "property": "spin–orbit splittings at the band edges", "method": {"name": "r²SCAN with spin–orbit coupling", "program": "dft", "known_error": "In our tests on 11 semiconductors with no atom heavier than tellurium, r²SCAN's split-off energies were typically 5% under the measured ones (in Carrier and Wei, arXiv:cond-mat/0403409), while its gaps are usually too narrow, and its spin splittings have had only one test against measurement (Sakano et al., arXiv:1205.3005)."}, "notes": ["The bands, and so the gap, were made self-consistent with spin–orbit coupling, with no atom moved.", "The crystal has an inversion, which with time reversal keeps every level twofold, so no band's spins are split.", "The remaining notes are on the crystal's structure and ground state.", "The gap in r²SCAN is typically 20 to 30% too narrow, by our tests."], "values": {"r²SCAN_gap_without_the_coupling_eV": 2.21, "r²SCAN_gap_with_the_coupling_eV": 2.21, "valence_top_at": "R", "conduction_bottom_at": "Γ", "valence_spin_splitting_meV": 0, "valence_spin_splitting_coefficient_α_eV_Å": 0, "conduction_spin_splitting_meV": 0, "conduction_spin_splitting_coefficient_α_eV_Å": 0}, "structure": {"cell": {"a": 7.708, "c": 13.255}, "sites": [["Cs", "2a", 0, 0, 0], ["Cs", "2f", 0.5, 0.5, 0.25], ["Cs", "4i", 0, 0.5, 0.1564], ["Na", "4j", 0.3682, 0.3398, 0], ["N", "4j", 0.2989, 0.6469, 0], ["N", "8k", 0.1961, 0.7221, 0.3491], ["H", "8k", 0.0817, 0.6615, 0.3669], ["H", "8k", 0.1567, 0.8125, 0.2974], ["H", "8k", 0.2698, 0.3089, 0.44]], "relaxed_in": "r²SCAN", "starting_structure": "a guess, made by putting other elements into another crystal's structure, and relaxing or resizing it with learned potentials"}, "ground_state": {"method": "r²SCAN", "program": "dft", "energy_above_hull_meV_per_atom": 0, "magnetic_order": "none"}, "notes_on_the_results": {"notes": ["Without the coupling, neither edge is a threefold level that lies clear of the other bands, so no split-off energy is given."]}, "run_times": {"this_property": ["r²SCAN+SOC single point with band energies (48 atoms, 18 k-points, with a search for the band edges over many further k-points): 14 s on 16 vCPUs (AMD EPYC)."]}}